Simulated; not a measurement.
{"formula": "AgSbH2F8", "space_group": "P-1", "property": "effective masses", "method": {"name": "r²SCAN+rVV10 without spin–orbit coupling or phonons, as the bare bands' conductivity masses, averaged over each edge's carriers at 300 K", "program": "The DFT code and BoltzTraP2 26.3.1", "known_error": "We have no test on bands as narrow as its holes', whose masses depend strongly on the functional, and whose real carriers often hop as small polarons, while in our tests the electrons' masses of 12 semiconductors were 8% off HSE06's."}, "notes": ["A carrier's mass is the harmonic mean over directions.", "The distance to the next band is the least at one k-point, among the states within 0.1 eV of the edge.", "A density-of-states mass gives the effective density of states at 300 K, and can lie under the conductivity mass where a band isn't parabolic.", "Spin–orbit coupling on its heavy atoms can change the masses markedly.", "Values are capped at 50 mₑ. A heavier mass is only rough, and the interpolation's noise can make it far too light.", "Coordinates of k are in the reciprocal axes of the conventional cell.", "The remaining notes are on the crystal's structure and ground state.", "r²SCAN+rVV10 puts Cu's and Ag's filled d levels too high, so such a compound's gap is typically 1 to 2 eV too narrow, and can close."], "values": {"electron_mass_mₑ": 0.66, "electron_masses_by_direction_mₑ": {"at 13° from [011]": 0.59, "at 13° from [110]": 0.7, "at 22° from [1−10]": 0.72}, "electron_density_of_states_mass_mₑ": 0.66, "effective_density_of_conduction_states_at_300_K_per_cm3": 1.3e+19, "conduction_bottom_at": "Γ", "distance_to_the_next_conduction_band_eV": 2.44, "hole_mass_mₑ": "over 50", "hole_masses_by_direction_mₑ": {"at 19° from [011]": 37, "at 20° from [1−11]": "over 50", "at 3° from [110]": "over 50"}, "hole_density_of_states_mass_mₑ": 32, "effective_density_of_valence_states_at_300_K_per_cm3": 4.6e+21, "valence_top_at": "zone-boundary point k = (0.5, 0, 0)", "distance_to_the_next_valence_band_eV": 0.21}, "structure": {"cell": {"a": 4.707, "b": 4.752, "c": 7.098, "alpha": 90.98, "beta": 94.48, "gamma": 108.4}, "sites": [["Ag", "1a", 0, 0, 0], ["Sb", "1b", 0, 0, 0.5], ["H", "2i", 0.3255, 0.5833, 0.8235], ["F", "2i", 0.2157, 0.2269, 0.3085], ["F", "2i", 0.2475, 0.7595, 0.5079], ["F", "2i", 0.2527, 0.2499, 0.7027], ["F", "2i", 0.335, 0.6992, 0.9348]], "relaxed_in": "r²SCAN+rVV10", "starting_structure": "a calculated one from the Alexandria database"}, "ground_state": {"method": "r²SCAN+rVV10", "program": "dft", "energy_above_hull_meV_per_atom": 40, "magnetic_order": "none"}, "notes_on_the_results": {"notes": ["Holes, whose edge lies at the zone-boundary point k = (0.5, 0, 0): 36.8 mₑ at 19° from [011], 52 at 20° from [1−11] and 480 at 3° from [110], with a harmonic mean of 62. Their density-of-states mass, with all bands and valleys, is 32.1 mₑ. At the edge's own wavevector, the next band lies 0.28 eV lower. Among the states within 0.1 eV of the edge, that vertical distance falls to about 0.21 eV."]}, "run_times": {"this_property": ["r²SCAN+rVV10 single point with band energies, 5 runs (12 atoms, 64 k-points): from 7 s (bands at 320 k-points) to 10 s (bands at 184 k-points) on 16 vCPUs (Intel Xeon), summing to 43 s.", "BoltzTraP2, band interpolation and Boltzmann transport (12 atoms, 4 bands, 595 irreducible k-points): 10 s on 4 vCPUs (Intel Xeon).", "Together these used 12 vCPU-minutes."]}}